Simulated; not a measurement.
{"step": "Ta(NH)I* → Ta(HI)N*", "face": "ε-TaN(10-11)", "about": "Part of a network of reactions for the thermal atomic layer deposition of TaN on itself. The slab was cut from the crystal at rev-vdW-DF2's lattice (a = 5.210, c = 2.913 Å), and is 9.2 Å thick, with its lowest 58% of atoms held and N outermost. In rev-vdW-DF2 it had the lowest surface energy of 12 endings with the film's own formula, of 4 low-index faces that aren't polar, each in its smallest cell. In rev-vdW-DF2's tests of this slab with Cl, CO and an adatom, a finer k-mesh than the energies' moved an energy of adsorption by up to 0.02 eV (0.7%), a wider cell (where the site was the same) by 0.006 eV (0.3%), and more held layers by 0.03 eV (1.1%), where the percentages are of those energies' mean size. Vibrations are taken on a rigid slab, so by the reduced mass the stretch of a bond to one of its N, other than H's, can be a quarter or more too low. The film is taken to be this form of the crystal, though it may grow in another, or be amorphous.", "method": "Plane-wave PAW DFT in our DFT code. rev-vdW-DF2 made the structures and vibrations, from starts that learned potentials proposed, and r²SCAN+rVV10, optB88-vdW and RPBE are single points on those structures. optB88-vdW is close kin to rev-vdW-DF2, so their agreement shows little, and RPBE has no dispersion, so it binds large fragments too weakly. A star marks what is adsorbed. Each fragment is alone in its cell on a clean face, where a film that grows is crowded and rough. Energies are electronic, with no zero-point energy unless they say so. The slab is Ta48N48, with its lowest 56 atoms held, in a cell of 1.12 nm² by 27.5 Å, with a dipole correction. Its k-mesh is 2×2 shifted for structures and 3×3 shifted for energies, which are extrapolated from a Gaussian smearing of 0.2 eV. Each energy had a search for lower electronic states. rev-vdW-DF2's also tested for a magnet, and the other methods have spin only where it found one. Wavenumbers are with the slab held still, so by the reduced mass the stretch of a bond to one of its atoms is too low, by up to about half where that atom is much the lighter. Reactants and products are each at their lowest found, and apart, from runs that aren't among those timed here. Atoms count as bonded within 1.22 times the sum of their covalent radii plus 0.1 Å, and hollows of different stacking aren't told apart.", "search": "The learned potential PET-MAD began 36 scans and 80 guesses with the bonds half made, and refined the lowest. DFT tried 1 of the lowest paths, and a lower one may exist. Moves between sites and conformers are taken to be faster than the step. One calculator jumped between all these structures, which is the likely cause of any warning on its trajectory's energy.", "known_errors": ["Against 15 barriers of small molecules on Ru, Rh, Ir and NiAl, derived from measurements (three are those of functionals that match molecular beams, one of them RPBE), the mean absolute error was 0.41 eV (46% of the mean size) in rev-vdW-DF2, 0.50 (55%) in r²SCAN+rVV10, 0.35 (39%) in optB88-vdW and 0.16 (18%) in RPBE. On average rev-vdW-DF2 put the 7 from the gas 0.56 eV (77%) too low, the 5 splittings on the surface 0.29 eV (31%) too low and the 3 recombinations 0.28 eV (22%) too high. In rev-vdW-DF2, 29 differences between them of over 0.2 eV (0.87 on average) were 58% off, and 86% had the right sign. So rev-vdW-DF2 missed our pass mark (0.2 eV and 25%, with differences under 50% off and 85% right in sign). RPBE met it. Trends between faces are barely tested. No measured case had a halogen, a precursor or a large ligand, or was on Mo or a silicide.", "In all 26 whole reactions that were checked against tabulated enthalpies (of metal halides, carbonyls and RuO₄), all four methods put the way from the gaseous precursor to the film too far uphill, by a mean 1.6 to 1.9 eV a molecule (47% to 57% of the mean size). Their spread doesn't show this error, and how it's shared among the steps is unknown.", "A random 162 steps were searched again on PET-MAD alone, about three times as hard and from another seed. In rev-vdW-DF2 its top was over 0.1 eV lower (about 14% of a typical barrier) in 24, and that much higher in 11. Only 10 of the lower ones were converged saddles that lead to the products, and those were at most 0.5 eV lower.", "As a test of the program alone, VASP made r²SCAN+rVV10 single points on the same structures for 1099 steps of smaller fragments without spin. Its barriers differed from our DFT code's by a mean 0.004 eV (0.6% of their mean size), and by at most 0.03."], "outcome": "On the lowest proposed path DFT couldn't converge this step's saddle, so the barrier is only an estimate, which may be too high or too low. The top is no stationary point: DFT relaxed it with its reacting coordinates held where PET-MAD's path was highest, and with springs on any other bond within the adsorbate that was about to part. Its distances from the slab were held too, as a first relaxation slid away from that point or was otherwise unsound. ", "reaction_energy_eV": {"rev-vdW-DF2": 2.09, "r²SCAN+rVV10": 2.31, "optB88-vdW": 2.09, "RPBE": 2.33, "range": "0.24 eV, 11% of their mean size (0.22 eV without RPBE)", "signs": "agree"}, "in_rev-vdW-DF2": {"apart": {"Ta(NH)I*": "Ta to 1 N and 4 Ta; N to 2 Ta", "Ta(HI)N*": "Ta to 1 N and 4 Ta; N to 2 Ta"}, "at_the_top": {"bonds_to_the_slab_Å": {"Ta1–N(s)": [2.02, 2.03], "Ta1–Ta(s)": [2.85, 2.98, 3.21, 3.36], "N3–Ta(s)": [2.0]}, "own_bonds_Å": {"Ta1–I2": 2.89, "Ta1–N3": 1.85, "Ta1–H4": 2.04, "I2–H4": 1.64}, "bader_charge_e": 0.25, "bader_charges_e": {"Ta1": 1.79, "I2": -0.03, "N3": -1.3, "H4": -0.21}, "work_function_eV": {"clean": 4.28, "with_it": 4.05}, "d_band_centre_of_the_bonded_atoms_when_clean_eV": 0.95, "largest_move_of_a_slab_atom_Å": 0.15, "wavenumbers_cm-1": "653i 51i 9 69 101 143 165 207 576 757 779 1784"}}, "run_times": ["a search for a fragment's poses with the learned potential PET-MAD (100 atoms): 606 s on 16 vCPUs (AMD EPYC).", "a search for a step's saddles with the learned potential PET-MAD (100 atoms): 3,101 s on 16 vCPUs (Intel Xeon).", "rev-vdW-DF2 search for a saddle and its ends in our DFT code, with the learned potential PET-MAD choosing the steps (100 atoms): 861 s on 16 vCPUs (AMD EPYC).", "rev-vdW-DF2 relaxation of a slab in our DFT code (96 atoms): 72 s on 16 vCPUs (AMD EPYC).", "rev-vdW-DF2 single point on a slab in our DFT code, with a search for lower electronic states, 3 runs (96 to 100 atoms): 88 to 1,073 s each on 16 vCPUs (AMD EPYC, Intel Xeon).", "r²SCAN+rVV10 single point on a slab in our DFT code, with a search for lower electronic states, 2 runs (96 to 100 atoms): 280 to 1,155 s each on 16 vCPUs (AMD EPYC, Intel Xeon).", "optB88-vdW single point on a slab in our DFT code, with a search for lower electronic states, 2 runs (96 to 100 atoms): 127 to 261 s each on 16 vCPUs (Intel Xeon).", "RPBE single point on a slab in our DFT code, with a search for lower electronic states, 2 runs (96 to 100 atoms): 101 to 103 s each on 16 vCPUs (AMD EPYC, Intel Xeon).", "rev-vdW-DF2 relaxation of a held top in our DFT code, with the learned potential PET-MAD choosing the steps (100 atoms): 280 s on 16 vCPUs (Intel Xeon).", "rev-vdW-DF2 force constants of an adsorbate by finite differences in our DFT code (100 atoms): 1,246 s on 16 vCPUs (AMD EPYC)."]}